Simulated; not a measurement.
{"material": "amorphous In₄₉Sn₃₉Si₁₂ oxide", "family": "amorphous oxide semiconductors", "design": {"base": "In", "second": "Si", "second_percent": 12, "third": "Sn", "third_percent": 39, "fourth": null, "fourth_percent": 0}, "nominal_atomic_percent": {"In": 17.79, "O": 63.7, "Si": 4.36, "Sn": 14.16}, "method": "The learned potential PET-MAD-S 1.6 cooled 6 melts of about 101 atoms (starting temperature 3600 to 4000 K) at 78 to 87 K/ps, with its pressure corrected to DFT's, to 45% of their starting temperature, and then to 300 K in a few ps. r²SCAN+rVV10 then relaxed each glass's atoms and volume at 0 K. Springs kept the hot anions from pairing. So fast a quench leaves more disorder than a real glass has, and the composition may really crystallise or unmix. VASP then calculated the cells in r²SCAN+rVV10 at one k-point, without spin. A cell counts as relaxed if no force is over 0.15 eV/Å. A learned potential proposes how the ions follow a strain or a field, and directions in which it slides are pinned. That can leave one cell's modulus a fifth too high. The moduli are Voigt's averages, an upper bound. Neighbours are counted within 1.32 times the cation's usual distance to its three nearest anions, and their means are over the cations. The mean bond length averages each kind of bond's median. The formation energy is from the elements' crystals and molecules, whose runs had their own cutoff and k-meshes, with no correction. The electrons' responses are plain r²SCAN's. ε∞ is from our DFT code, by perturbation theory on a 3×3×3 mesh, with the cells as VASP had relaxed them. The ions' part of κ is VASP's, with Born charges from a finite field at one k-point. The spectrum is VASP's, of independent electrons on a 3×3×3 mesh, with the empty bands raised by HSE06's shift. Tauc's line is fitted where α is 30,000 to 200,000 per cm, and no gap is given where it ends well below the cells' lowest transitions. The index is at 633 nm, from our DFT code's ε∞, with that spectrum's dispersion.", "check_against_measurements": {"summary": "Against measurements on dense films and bulk glasses of oxides and oxynitrides, this method's mean error, and its root-mean-square error in a change, were: density 1% low and 5% (45 cases); Young's modulus 18% low and 21% (29 cases); index 1% high and 3% (34 cases); dielectric constant κ 3% low and 37% (76 cases); Tauc gap 13% low and 23% (31 cases, and 1 with no value). Over amorphous materials of all sorts, they were 1% high and 2% for 50 bond lengths, and 1% high and 13% for 53 coordination numbers. No formation energy or thermal conductivity was compared. Those cases had ε∞ from VASP's finite field at one k-point, so the index and κ with our DFT code's ε∞ haven't been compared with measurements.", "properties": {"density": {"bar": "met", "least_change_taken_as_resolved": "12%"}, "Young's modulus": {"bar": "missed, with an error in a change of 21% (23% among films), against a bar of 11% and 64% for predicting no change", "least_change_taken_as_resolved": "26%"}, "refractive index": {"bar": "missed, with an error in a change of 4.1% among films, against a bar of 3.5% and 19% for predicting no change", "least_change_taken_as_resolved": "7%"}, "dielectric constant κ": {"bar": "missed, with an error in a change of 37% (45% among films), against a bar of 15% and 90% for predicting no change", "least_change_taken_as_resolved": "57%"}, "mean bond length": {"bar": "missed, with an error in a change of 2.7% among films, against a bar of 2% and 22% for predicting no change", "least_change_taken_as_resolved": "4%"}, "mean coordination number": {"bar": "missed, with an error in a change of 13% (15% among films), against a bar of 10% and 69% for predicting no change", "least_change_taken_as_resolved": "17%"}}}, "density_g_per_cm3": {"mean": 6.24, "standard_error": 0.046, "cells": 6}, "youngs_modulus_gpa": {"mean": 112.236, "standard_error": 6.644, "cells": 6}, "refractive_index": {"mean": 2.061, "standard_error": 0.013, "cells": 4}, "static_dielectric_constant": {"mean": 13.262, "standard_error": 0.552, "cells": 4}, "tauc_gap_ev": {"mean": 2.444, "standard_error": 0.07, "cells": 4}, "mean_coordination": {"mean": 5.527, "standard_error": 0.018, "cells": 6}, "mean_bond_length_angstrom": {"mean": 2.071, "standard_error": 0.002, "cells": 6}, "formation_energy_ev_per_atom": {"mean": -1.919, "standard_error": 0.009, "cells": 6}, "reuss_lower_bound_on_youngs_modulus_gpa": 105.024, "neighbours": {"In": {"O": {"number": 5.704, "median_distance_angstrom": 2.154}}, "O": {"In": {"number": 1.596, "median_distance_angstrom": 2.154}, "Si": {"number": 0.272, "median_distance_angstrom": 1.635}, "Sn": {"number": 1.282, "median_distance_angstrom": 2.06}}, "Si": {"O": {"number": 4.038, "median_distance_angstrom": 1.635}}, "Sn": {"O": {"number": 5.756, "median_distance_angstrom": 2.06}}}, "spectrum": {"note": "Near and below the gap it includes the defect states that so fast a quench leaves.", "photon_energy_ev": [1.4, 1.9, 2.4, 2.9, 3.4, 3.9, 4.4, 4.9, 5.4], "epsilon_2": [0.0, 0.0, 0.015, 0.09, 0.305, 0.719, 1.032, 1.293, 1.507]}, "notes_on_the_results": {"remarks": ["HSE06's highest filled and lowest empty levels at Γ, which may be a defect's, lie 2.36, 2.28, 2.19, 2.66 eV apart in the cells. It puts the six levels on each side of the gap 1.12 eV further apart, on average, than r²SCAN does.", "Tauc's line is fitted to the cells' mean r²SCAN spectrum of independent electrons, raised by that much, where α is 30,000 to 200,000 cm⁻¹. α first reaches 10,000 cm⁻¹ at 3.05 eV and 100,000 cm⁻¹ at 4.40 eV.", "The cells' own indices are 2.079, 2.070, 2.071, 2.023, and those cells' mean density is 6.202 g/cm³."]}, "run_times": ["r²SCAN response to a field in our DFT code, 4 runs (99 to 102 atoms): 26 to 32 s each on one H100."]}